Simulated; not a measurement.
{"formula": "GaSb", "space_group": "F-43m", "property": "the optical frequencies, with the atoms that move in each", "method": {"name": "lattice dynamics at Γ, starting from the crystal as relaxed in SCAN", "program": "VASP 6.6.1", "run_in": "SCAN", "as_run": ["VASP calculated the vibrations at Γ from displacements in SCAN, for the relaxed crystal."], "in_general": "The harmonic frequencies at the zone centre of the primitive cell are calculated in the ground state's own method and magnetic order, for a metal or an insulator. They leave out the longitudinal shift, anharmonicity and the rest of the zone, so they can't show that a crystal is stable. Against 15 or more crystals' measurements, r²SCAN's and HSE06's highest frequency was typically 2 or 3% off, more if soft. Our DFT code gives the force constants, or VASP the forces on displaced atoms, from which our own scripts take them. The scripts impose the crystal's symmetry and the acoustic sum rule, and find the modes."}, "notes": ["VASP calculated the vibrations at Γ from displacements in SCAN, for the relaxed crystal."], "values": {"lowest_optical_vibration_at_Γ_in_cm⁻¹": 223, "highest_vibration_at_Γ_without_the_longitudinal_shift_in_cm⁻¹": 223}, "structure": {"cell": {"a": 6.119}, "sites": [["Ga", "4a", 0, 0, 0], ["Sb", "4c", 0.25, 0.25, 0.25]], "relaxed_in": "SCAN", "starting_structure": "a calculated one from the Materials Project"}, "notes_on_the_results": {"notes": ["Optical vibrations at Γ in cm⁻¹: 223 (×3). Its kinetic energy is 64% Ga and 36% Sb.", "Each element's frequency in cm⁻¹, if one of its atoms moved in every primitive cell, all in step, with the other atoms held, as a root mean square over sites and directions: Ga 177 and Sb 134. The root mean square of all the frequencies at Γ, with the three acoustic ones as zero, is 157 cm⁻¹."]}, "run_times": {"this_calculation": ["VASP, SCAN forces in one displaced cell for Γ phonons, 4 runs (2 atoms, 15×15×15 k-mesh): 3.5 to 12 min each on 16 vCPUs, summing to 27 min."]}}